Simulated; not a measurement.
{"formula": "RuIrCuSi", "space_group": "F-43m", "property": "Mössbauer parameters", "of": {"nucleus": "99Ru"}, "method": {"name": "r²SCAN", "program": "dft", "known_error": "In our tests its isomer shifts missed 11 measured ones by 0.06 mm/s on average, of a range of 1.9."}, "notes": ["The parameters are for atoms at rest. Velocities are for the γ ray of 89.4 keV.", "The isomer shift is against Ru metal, from the density at the nucleus by a straight line that is fitted to the measured shifts of 11 sites. Four of those are complex ions, which we calculated in salts of our own choice.", "The values leave out spin–orbit coupling."], "values": {"sites": {"Ru": {"isomer_shift_mm_per_s": -0.53, "quadrupole_coupling_mm_per_s": 0}}}, "structure": {"cell": {"a": 5.856}, "sites": [["Ru", "4a", 0, 0, 0], ["Ir", "4b", 0.5, 0.5, 0.5], ["Cu", "4c", 0.25, 0.25, 0.25], ["Si", "4d", 0.75, 0.75, 0.75]], "relaxed_in": "r²SCAN", "starting_structure": "a calculated one from the Alexandria database"}, "ground_state": {"method": "r²SCAN", "program": "dft", "energy_above_hull_meV_per_atom": 84, "magnetic_order": "none"}, "notes_on_the_results": {"notes": ["By Löwdin's projections, Ru's d orbitals hold 7.59 electrons. These counts move charge from anions to cations, so they compare only between sites with like neighbours, and to about 0.03 electron."]}, "run_times": {"this_property": ["r²SCAN single point with electric field gradients, 2 runs (4 atoms): 25 s (20×20×20 k-mesh) and 56 s (27×27×27 k-mesh) on 4 vCPUs (Intel Xeon).", "r²SCAN single point (4 atoms, 16×16×16 k-mesh): 19 s on 4 vCPUs (Intel Xeon).", "Together these used 6.7 vCPU-minutes."]}}